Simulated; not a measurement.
{"formula": "Ba7Zr(BO3)6", "space_group": "R-3", "property": "point defect", "of": {"defect": "F on O's site", "site": ["O", "18f", 0.0443, 0.8656, 0.1677]}, "method": {"name": "HSE06 supercell at one k-point, with the atoms held where r²SCAN left them after a search in PBEsol, and corrected for its size", "program": "VASP 6.6.1, with our DFT code for the band gap and the permittivities, and pydefect 0.10.1 for the correction"}, "notes": ["Only the nearest neighbours are listed, so longer bonds may be left out.", "The remaining notes are on the crystal's structure and ground state.", "The gap in r²SCAN is typically 20 to 30% too narrow, by our tests."], "caution": "Some of these results are doubtful; see the notes after them.", "structure": {"cell": {"a": 13.146, "c": 9.697}, "sites": [["Ba", "3a", 0, 0, 0], ["Ba", "18f", 0.0396, 0.4667, 0.309], ["Zr", "3b", 0, 0, 0.5], ["B", "18f", 0.0583, 0.1952, 0.248], ["O", "18f", -0.0032, 0.7459, 0.7961], ["O", "18f", 0.0382, 0.1495, 0.3839], ["O", "18f", 0.0443, 0.8656, 0.1677]], "relaxed_in": "r²SCAN", "starting_structure": "a guess, made by putting other elements into another crystal's structure, and relaxing or resizing it with learned potentials"}, "values": {"host_band_gap_eV": 5.74, "stable_charges": null, "transition_levels": [{"charges": "+1/-1", "above_valence_band_eV": null, "below_conduction_band_eV": null}]}, "ground_state": {"method": "r²SCAN", "program": "our DFT code", "energy_above_hull_meV_per_atom": 0, "magnetic_order": "none"}, "notes_on_the_results": {"notes": ["Charges from +1 to −3 were calculated, in a supercell of 64 atoms whose images lie 10.0 Å apart. There, at one mean-value k-point, away from Γ, VASP relaxed 20 defect structures with PBEsol, and then, with r²SCAN, the best at each charge that the defect held. A relaxation stops, often at its first step in the second functional, once it is predicted to gain under 4 meV more in the first or 8 meV in the second, and that gain is counted. One that runs out of steps may have up to 50 meV left. The size correction (after Kumagai and Oba) uses a static permittivity of 12.1 to 12.5 by axis. Of three sites it is on the one that is lowest at a charge of +1, by 0.01 and 0.49 eV in PBEsol. Its other charges were started only there, and on another site its levels may differ.", "VASP then ran HSE06 on four of the defect's structures and on the perfect cell, with the atoms held. Those are the states that were stable in r²SCAN or might become so, and the hybrid hasn't tested any other charge. The valence-band top is the perfect cell's highest level, moved by r²SCAN's step from its k-point to the true top, and the gap of 5.7 eV is HSE06's by our DFT code.", "The study in r²SCAN has these doubts. A charge more negative than −1 would be unusual for this defect, and isn't counted. Its last electrons may be trapped on the host's atoms beside it. At a charge of −1, but for the move of the conduction-band bottom to HSE06's, electrons are bound hardly more deeply than in the perfect crystal, if at all, and may lie on the host. So that charge isn't counted. Whether a charge more negative than +1 is stable isn't known, since that turns on an energy that this method can't give. The hybrid ran only on its structures, so a level beside a charge of −1 and −2 isn't settled here either.", "As the Fermi level rises through the gap, the defect's charge seems to go from +1 to −1, then −2. (+1/−1) isn't settled, and came out 4.32 eV above the valence-band top and 1.42 eV below the conduction-band bottom. It takes more than one electron at once (negative U), and there the charge 0 lies 0.28 eV higher. (−1/−2) isn't settled, and came out 5.57 eV above the valence-band top and 0.17 eV below the conduction-band bottom.", "Counting from the valence-band top, the study from r²SCAN's energies, in the same gap, has (+1/−1) at 4.22 eV; (−1/−2) at 5.45 eV. Not all of that study's levels are settled.", "At a charge of +1, it has 1 B at 1.48 Å, where O had 1 B at 1.37 Å. At a charge of −1, it has 4 Ba at 2.55 to 2.67 Å, 3 O at 2.83 to 3.10 Å and 2 B at 2.93 to 2.97 Å, where O had 1 B at 1.37 Å and 3 Ba at 2.61 to 2.70 Å, and lies 1.1 Å off the site. At a charge of −2, with one unpaired electron and 66% of the atoms' spin on one Zr, it has 4 Ba at 2.54 to 2.65 Å, 3 O at 2.80 to 3.08 Å and 2 B at 2.95 to 3.10 Å, where O had 1 B at 1.37 Å and 3 Ba at 2.61 to 2.70 Å, and lies 1.2 Å off the site, and one B atom has moved 0.7 Å away from the defect's site.", "At a charge of −2, HSE06 leaves a force of 0.8 eV/Å, net of any in the perfect cell, on an atom, so that state might gain up to some tenths of an eV by relaxing.", "That near the conduction-band bottom, and at so high a charge, (−1/−2) may not lie in the gap at all, given the error of the correction for the cell's size.", "HSE06 often makes so wide a gap too narrow, by a few tenths of an eV or, in the widest, by over 2 eV, so levels may lie further from one edge or both than is given, and one just inside the true gap may be missed."], "on_the_method": {"known_error": "Twenty donors' levels were 0.13 eV from measured ones on average, but the eight deeper than 0.1 eV were 0.3 off and the worst 1.2."}}, "run_times": {"this_property": ["Our DFT code, r²SCAN single point (32 atoms, 3×3×3 k-mesh): 19 s on 4 vCPUs (Intel Xeon).", "Our DFT code, HSE06 single point with band energies (32 atoms, 3×3×3 k-mesh, bands at 1 k-point): 2.6 min on 16 vCPUs (AMD EPYC).", "Our DFT code, r²SCAN single point with band energies (32 atoms, 54 k-points, bands at 4 k-points): 10 s on 16 vCPUs (AMD EPYC).", "Our DFT code, r²SCAN DFPT Γ-point phonons, permittivity and Born charges with their ground state (32 atoms, 3×3×3 k-mesh, further k-points of its own for the field's response): 58 s on 16 vCPUs (AMD EPYC).", "pydefect, finite-size charge corrections, 24 runs: 2 to 3 s each on 4 vCPUs (AMD EPYC), summing to 61 s.", "Its runs, timed or not, include those on the perfect crystal, and the semilocal search for the defect's structures."]}}